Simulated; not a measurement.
{"formula": "TiFeIn5", "space_group": "P4/mmm", "property": "magnetocrystalline anisotropy and orbital moments", "method": {"name": "r²SCAN with spin–orbit coupling, in the projected form, by second variation, summed by tetrahedra", "program": "dft", "known_error": "On 20 ferromagnetic metals in our tests, given their measured structures and orders, it had the measured easy direction for 16 and the anisotropy constant within a factor of two for 10, but another order can reverse its sign. r²SCAN has no unique form for spins that can tilt. On 60 random magnets with small cells, in the DFT code but with smearing, older PAW data and coarser k-meshes, the spin–orbit part in its multicollinear form, which we trust less, differed from the projected form's by a median of 21%, and had the other sign for 6. In the projected form, second variation came within 10% of self-consistent runs for 56 of the 58 of those that had both."}, "notes": ["In the calculated order, spins are opposed in all of the Fe–Fe pairs at 4.46 Å and in none at 6.31 Å. The real crystal's pattern can be another.", "The anisotropy is for 0 K, and includes the dipolar energy. We haven't tested the orbital moments against measurements.", "The remaining notes are on the crystal's structure and ground state.", "r²SCAN puts the magnetic metals Cr, Fe and Co too low in energy beside many of their compounds, so one that has been made can seem unstable, most of all where that element is among its competing phases.", "r²SCAN can give a metal moments that are too large, or that the real one lacks, and can choose the wrong order."], "caution": "The crystal's structure or ground state is in some doubt; see the notes after the results.", "values": {"anisotropy_constant_MJ_per_m3": -1.22, "anisotropy_energy_meV_per_magnetic_atom": -1.1, "easy_plane_at_right_angles_to": "c", "direction_is_clear_of_the_k_point_error": true, "orbital_moments_μB": {"spins along c": {"Ti": -0.015, "Fe": 0.064}, "spins along a": {"Ti": -0.017, "Fe": 0.084}}}, "structure": {"cell": {"a": 4.463, "c": 7.301}, "sites": [["Ti", "1a", 0, 0, 0], ["Fe", "1b", 0, 0, 0.5], ["In", "1c", 0.5, 0.5, 0], ["In", "4i", 0, 0.5, 0.2927]], "relaxed_in": "r²SCAN", "starting_structure": "a guess, made by putting other elements into a known structure and scaling its cell"}, "ground_state": {"method": "r²SCAN", "program": "dft", "energy_above_hull_meV_per_atom": 130, "magnetic_order": "antiferromagnetic"}, "notes_on_the_results": {"notes": ["Spin–orbit coupling is added to the collinear state by second variation. In r²SCAN the spin moments within atomic spheres are Ti ±0.42, Fe ±2.44 μB. The magnetic atoms are taken to be those of Fe.", "The spins lie in the plane at right angles to c. Along c they cost 1.11 meV per magnetic atom more, so K = −1.22 MJ/m³, to within about 0.02 from the k-points and how they are summed.", "In meV per magnetic atom, the energy along a less that along c is made of −1.08 from spin–orbit coupling in second variation with smearing, −0.04 from removing the smearing and +0.01 from the dipolar fields between the atoms (without a sample's shape). Half the change in each element's spin–orbit energy is Ti −0.04, Fe −0.46, In −0.57. That splits what two elements cause together equally between them, and would add up to the first part if second order were exact.", "Orbital moments are means over a site's atoms, projected on orthogonalised (Löwdin) atomic orbitals, in second variation, and positive where parallel to the atom's spin.", "The dipolar part is summed over the spin density of the run without spin–orbit coupling. It leaves out each atom's field on itself, taking an atom to be all the points that lie nearest to it.", "In its projected form, r²SCAN sees the spin density only along the direction that is being tested, so a tilt of the spins away from that direction has no exchange field.", "The finest k-mesh has 1,176 points. The directions' energies are summed on it by tetrahedra, which have no smearing but converge more slowly with the k-mesh. The density, the spin and orbital moments and the elements' shares have a Gaussian smearing of 0.1 eV. The PAW data and the cutoff, of 561 eV, are the defaults of the DFT code.", "The remaining notes are on the crystal's structure and ground state.", "In its magnetic order, a distortion shifts atoms by up to 0.02 Å, which is averaged out in the structure that is given."]}, "run_times": {"this_property": ["r²SCAN single point (14 atoms, 147 k-points, spin-polarised): 4.8 min on 4 vCPUs (Intel Xeon).", "NumPy and SciPy, dipolar sum over the spin density: 35 s on 4 vCPUs (Intel Xeon).", "r²SCAN single point with force-theorem magnetic anisotropy, continued from the converged state (14 atoms, 147 k-points, 1,176-point k-mesh for the non-self-consistent bands, spin-polarised): 24 min on 4 vCPUs (Intel Xeon).", "Together these used 2.0 vCPU-hours."]}}